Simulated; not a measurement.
{"formula": "Ti7As2S2", "space_group": "Imm2", "property": "plasma frequency and Fermi velocity", "method": {"name": "r²SCAN", "program": "The DFT code and BoltzTraP2 26.3.1", "known_error": "In our tests on 28 metals, its plasma frequencies missed the measured ones by 13% in the median and were mostly too high, most of all in the magnets Fe and FeSn, at 1.7 and 2.6 times the measured."}, "notes": ["BoltzTraP2 interpolated the bands from 249 irreducible k-points. The sums over the Fermi surface are at 300 K, without spin–orbit coupling. The plasma frequency is Drude's, unscreened. All electrons are taken to have one mean free path λ, which isn't calculated. Correlations that make electrons heavier are left out."], "structure": {"cell": {"a": 3.355, "b": 12.972, "c": 7.736}, "sites": [["Ti", "2a", 0, 0, 0], ["Ti", "4d", 0, 0.121, 0.4082], ["Ti", "4d", 0, 0.3198, 0.6261], ["Ti", "4d", 0, 0.3494, 0.2344], ["As", "2a", 0, 0, 0.6687], ["As", "2b", 0, 0.5, 0.7573], ["S", "4d", 0, 0.2404, 0.9261]], "relaxed_in": "r²SCAN", "starting_structure": "a calculated one from the Alexandria database"}, "values": {"plasma_frequency_eV": 2.29, "rms_fermi_velocity_1e5_m_per_s": 2.45, "resistivity_times_mean_free_path_1e-16_ohm_m2": 23.7, "lowest_plasma_frequency_eV": 1.67, "highest_plasma_frequency_eV": 2.67, "resistivity_times_mean_free_path_along_best_axis_1e-16_ohm_m2": 17.7, "resistivity_times_mean_free_path_along_worst_axis_1e-16_ohm_m2": 43.3}, "ground_state": {"method": "r²SCAN", "program": "dft", "energy_above_hull_meV_per_atom": 68, "magnetic_order": "none"}, "notes_on_the_results": {"notes": ["The plasma frequency is 2.67 eV along a, 2.41 along c and 1.67 along b, with a root mean square of 2.29. On their own k-mesh, these sums have 0.51 states per eV and atom at the Fermi level.", "The resistivity times λ is 17.7 × 10⁻¹⁶ Ω m² along a, 21.3 along c and 43.3 along b, with a harmonic mean of 23.7."]}, "run_times": {"this_property": ["r²SCAN single point with band energies, 3 runs (11 atoms, 288 k-points): from 20 s (bands at 87 k-points) to 35 s (bands at 320 k-points) on 16 vCPUs (Intel Xeon), summing to 90 s.", "BoltzTraP2, band interpolation and Boltzmann transport, 2 runs (11 atoms, 8 bands): 4 s (87 irreducible k-points) and 6 s (249 irreducible k-points) on 4 vCPUs (AMD EPYC).", "Together these used 25 vCPU-minutes."]}}